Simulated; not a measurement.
{"formula": "Zr2NiCu3Al2", "space_group": "P3m1", "property": "electric field gradients and quadrupole couplings", "method": {"name": "r²SCAN", "program": "our DFT code", "known_error": "In our tests on 74 crystals, 83 quadrupole couplings of various elements lay typically 10% from the measured ones, and within 25% four times in five, though small ones can be far off."}, "notes": ["The gradients are for atoms at rest. Vzz is the tensor's principal value of largest size. A coupling is the size of eQVzz/h, for the isotope's tabulated quadrupole moment Q (Stone, IAEA, INDC(NDS)-0833, 2021). A site's number counts its element's sites in the structure's order.", "The gradient at Ni is less sure than the known error says. In our repeats of gradients over 0.3 × 10²¹ V/m² that passed our other checks, our DFT code's and VASP's sizes differed by over a quarter at 17 of 48 sites of Ni and 12 of 44 of Ir, against 4% of all others."], "structure": {"cell": {"a": 4.178, "c": 7.971}, "sites": [["Zr", "1a", 0, 0, 0], ["Zr", "1b", "1/3", "2/3", 0.4932], ["Ni", "1a", 0, 0, 0.3262], ["Cu", "1a", 0, 0, 0.6588], ["Cu", "1b", "1/3", "2/3", 0.1619], ["Cu", "1b", "1/3", "2/3", 0.8357], ["Al", "1c", "2/3", "1/3", 0.2558], ["Al", "1c", "2/3", "1/3", 0.7521]], "relaxed_in": "r²SCAN", "starting_structure": "a calculated one from the Open Quantum Materials Database"}, "values": {"sites": {"Zr1": {"Vzz_1e21_V_per_m2": -5.02, "asymmetry": 0.0, "isotope": "91Zr", "quadrupole_coupling_size_MHz": 21.4, "highest_NQR_line_MHz": 6.41}, "Zr2": {"Vzz_1e21_V_per_m2": -3.7, "asymmetry": 0.0, "isotope": "91Zr", "quadrupole_coupling_size_MHz": 15.8, "highest_NQR_line_MHz": 4.73}, "Ni": {"Vzz_1e21_V_per_m2": 1.56, "asymmetry": 0.0, "isotope": "61Ni", "quadrupole_coupling_size_MHz": 6.12, "highest_NQR_line_MHz": 3.06}, "Cu1": {"Vzz_1e21_V_per_m2": -0.66, "asymmetry": 0.0, "Vzz_axis": "along c (along its bonds to Ni and Zr)", "isotope": "63Cu", "quadrupole_coupling_size_MHz": 3.53, "highest_NQR_line_MHz": 1.76}, "Cu2": {"Vzz_1e21_V_per_m2": 0.74, "asymmetry": 0.0, "Vzz_axis": "along c (along its bonds to Cu and Zr)", "isotope": "63Cu", "quadrupole_coupling_size_MHz": 3.92, "highest_NQR_line_MHz": 1.96}, "Cu3": {"Vzz_1e21_V_per_m2": 0.11, "asymmetry": 0.0, "Vzz_axis": "along c (along its bonds to Cu and Zr)", "isotope": "63Cu", "quadrupole_coupling_size_MHz": 0.588, "highest_NQR_line_MHz": 0.294}, "Al1": {"Vzz_1e21_V_per_m2": 4.22, "asymmetry": 0.0, "isotope": "27Al", "quadrupole_coupling_size_MHz": 14.9, "highest_NQR_line_MHz": 4.48}, "Al2": {"Vzz_1e21_V_per_m2": 2.61, "asymmetry": 0.0, "isotope": "27Al", "quadrupole_coupling_size_MHz": 9.24, "highest_NQR_line_MHz": 2.77}}}, "ground_state": {"method": "r²SCAN", "program": "our DFT code", "energy_above_hull_meV_per_atom": 14, "magnetic_order": "none"}, "notes_on_the_results": {"notes": ["By Löwdin's projections, Cu1's d orbitals hold 9.67 electrons, and dxy + dx²−y² − (dxz + dyz)/2 − dz² is +0.01, with z along the axis of Vzz; Cu2's d orbitals hold 9.65 electrons, and dxy + dx²−y² − (dxz + dyz)/2 − dz² is +0.02, with z along the axis of Vzz; Cu3's d orbitals hold 9.66 electrons, and dxy + dx²−y² − (dxz + dyz)/2 − dz² is +0.02, with z along the axis of Vzz. These counts move charge from anions to cations, so they compare only between sites with like neighbours, and to about 0.03 electron. A positive imbalance makes Vzz more positive, but uneven p orbitals, which aren't counted, often outweigh it.", "At Zr1, Zr2, Ni, Al1 and Al2, a coarser mesh of k-points may change the gradient by up to a quarter, or by 0.04 × 10²¹ V/m² where it is small."]}, "run_times": {"this_property": ["Our DFT code, r²SCAN single point with electric field gradients, 2 runs (8 atoms): 21 s (1,800 k-points) and 44 s (4,400 k-points) on 16 vCPUs (AMD EPYC).", "Our DFT code, r²SCAN single point (8 atoms, 972 k-points): 49 s on 4 vCPUs (AMD EPYC).", "Together these used 21 vCPU-minutes."]}}